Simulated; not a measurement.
{"series": "Guests making the same hops into vacancies of amorphous TaC, in which only the guest changes", "guest": "Mg", "host": "amorphous TaC", "what": "One Mg atom on a site of Ta, hopping into a vacancy of that site's element beside it. A real glass needn't diffuse by vacancies, which can close up, above all when it's warm.", "method": "Plane-wave PAW DFT in our DFT code, in neutral cells at the host's own lattice, with a Gaussian smearing of 0.1 eV and no vibrational terms. r²SCAN relaxed the atoms to about 0.025 eV/Å, and ran climbing-image elastic bands to 0.06, at the one k-point (¼, ¼, ¼) and without the program's default test that a top has only one unstable direction. Its energies are single points with a search for lower electronic states, on a shifted 2×2×2 mesh, with a smooth cutoff centred on 510 eV, and are extrapolated to no smearing. PBEsol and RPBE have the same structures, scaled to the host's volume in that functional, with no relaxation or search of their own, so a very low barrier can come out negative. They start from r²SCAN's state, or for a foreign guest from V to Ni afresh, with a moment on it.", "search": "The learned potential PET-MAD-S 1.6 tried 24 random vacancies, each with up to three of its nearest like atoms. 20 stayed open at both ends of a hop with a barrier, and each took its easiest such hop. r²SCAN ran 12 of them for the host's own atom, and these are among those that it confirmed. So they aren't a fair sample of all its sites, and probably favour that atom over a guest. A guest starts from that atom's band. The potential also relaxed three bowed paths for it, and r²SCAN ran the lowest that went another way, if that was about as low. Other neighbours' hops, and the vacancy's way back round the guest, weren't tried.", "definitions": "The substitution energy is that of exchanging a host atom for the guest, with both elements as reservoirs. It and the binding count from any lower state to which the host relaxed once its atom was put back (host_settled_by_eV). A vacancy's formation energy is against its own element too. The binding is positive where the guest makes the vacancy cheaper to form. The barrier is the path's top over its start. The activation over the host's own atom is the guest's barrier, less that atom's on the same hop and less the binding. An element's reference is its crystal, relaxed in each functional: hexagonal close-packed Mg; body-centred cubic Ta. A rate is (kT/h) exp(−barrier/kT), with that prefactor assumed, for a guest that is already at the start. It ignores the hop back, and so is no rate of diffusion. Neighbours lie within 0.45 Å of the sum of the two covalent radii. Charges and volumes are Bader's, and are null where the program warned of unstable basins at or beside the guest, and for Be, whose charges proved erratic. Moments are Hirshfeld's, and in a host that is otherwise no magnet a small one on the cell alone may be an artefact. atoms_near lists those within 3.6 Å of the guest, by their x, y and z from it in Å. band is at the one k-point, and gives each image's distance of the guest from its start in Å, and its energy in eV. Of the other bands, an unfinished one was usually stopped as too high, so its top is no saddle, and one to no well ends under 0.05 eV below its top. band's_warnings are the program's own codes. estimated_change_at_a_relaxed_volume_eV comes from the pressures and the bulk modulus, and isn't included in any value.", "lab_check": "This sort of host hasn't been checked. In metallic glasses, changes between guests in the main method's mean activation over the host's own atom missed those in measured activation energies of diffusion by 105% of their size.", "known_errors": "Sites differ, and one guest's barriers in one host scatter by a median 60% of their mean. A missed path leaves a barrier too high. Twice as many bowed paths from another seed moved 48 barriers by a mean of 0.000 eV (0.0% of their mean size). Going from the one k-point to the mesh moved 1309 barriers of voids and vacancies by a mean of 0.05 eV (5% of their mean size), and a 3×3×3 mesh then moved 16 voids' barriers by a mean of 0.02 eV (1% of their mean size). VASP's r²SCAN, on the same structures, differed from 23 barriers by a mean of 0.005 eV (0.5% of their mean size). The test of a top's order left 13 voids' barriers unchanged, 12 of them in metallic glasses. Three more, in trial cells of nitrides, gave no comparison, as the repeat found a lower start. No larger cell was tried.", "the_host": {"cells": "3 periodic cells with no surface, chosen from four or five for a low energy and no strong Bragg peak, though so small a cell can be partly ordered or demixed. Learned potentials quenched them from the melt (NEP89, under 1 GPa, at about 800 K/ps; PET-MAD-S 1.6 at about 400 K/ps). The learned PET-MAD-S 1.6 annealed each briefly and kept whichever of 440 or more local disturbances, swaps of unlike atoms among them, lowered it, and r²SCAN relaxed it to about zero stress. Such a glass can still settle further, and a deposited film can be more porous, less pure or crystalline.", "atoms_in_a_cell": {"C": 56, "Ta": 56}, "in_r²SCAN_without_spin": {"density_g_cm3": 13.17, "one_cell's_rough_bulk_modulus_GPa": 240, "states_at_the_Fermi_level_per_eV_and_atom": 0.29, "mean_Bader_charges_e": {"C": -1.66, "Ta": 1.66}}}, "over_the_hops": {"on_Ta_sites": {"substitution_energy_eV": {"count": 4, "mean": {"r²SCAN": 1.45, "PBEsol": 1.69, "RPBE": 1.46}, "r²SCAN's_range": [1.19, 1.81], "r²SCAN's_standard_error": 0.13, "methods'_agreement_beyond_0.05_eV": {"on_each_member's_sign": {"agree": 4, "disagree": 0}, "on_each_pair's_order": {"agree": 6, "disagree": 0}}}, "activation_over_the_host's_own_atom_eV": {"count": 2, "mean": {"r²SCAN": -0.76, "PBEsol": -0.7, "RPBE": -0.75}, "r²SCAN's_range": [-1.78, 0.27], "r²SCAN's_standard_error": 1.03, "methods'_agreement_beyond_0.05_eV": {"on_each_member's_sign": {"agree": 2, "disagree": 0}, "on_each_pair's_order": {"agree": 1, "disagree": 0}}}}}, "hops": [{"hop": 1, "cell": 1, "between_sites_of": "Ta", "no_barrier": "The guest hardly rests at its start, as its path rises by under 0.05 eV, on the band or in the single points.", "no_binding": "The guest's places with and without the vacancy are 1.6 Å apart, so the difference between two sites might count as binding.", "doubts": ["At the start, the guest lies over 1 Å from its place in the hop of the host's own atom."], "substitution_energy_eV": {"r²SCAN": 1.35, "PBEsol": 1.57, "RPBE": 1.36}, "barrier_of_the_host's_own_atom_eV": {"r²SCAN": 0.95, "PBEsol": 1.05, "RPBE": 0.99}, "in_r²SCAN": {"with_no_vacancy": {"distance_from_the_site_Å": 0.1, "neighbours": {"C": {"count": 4, "shortest_Å": 2.25, "mean_Å": 2.31}, "Ta": {"count": 9, "shortest_Å": 2.86, "mean_Å": 3.12}}, "charge_e": 1.66, "volume_Å³": 5.3, "moment_μB": 0.0}, "at_the_start": {"neighbours": {"C": {"count": 4, "shortest_Å": 2.07, "mean_Å": 2.29}, "Ta": {"count": 8, "shortest_Å": 3.01, "mean_Å": 3.33}}, "charge_e": 1.67, "volume_Å³": 6.0, "moment_μB": 0.0, "atoms_near": "C -0.23 -0.29 2.04; C -0.68 -1.74 -1.27; C -1.48 1.20 -1.40; C 1.80 1.59 -0.55; C -2.48 0.29 -1.63; Ta -0.70 -0.28 -2.91; Ta 0.07 2.62 -1.52; Ta 1.24 2.76 1.16; C -0.92 2.70 1.68; Ta 1.00 -2.59 -1.88; Ta 2.38 0.57 -2.37; C -0.74 3.35 0.42; Ta -0.21 1.39 3.20; C -3.32 0.16 1.17; Ta -2.17 -0.79 2.68; Ta -1.33 -3.29 0.04"}}}, {"hop": 2, "cell": 2, "between_sites_of": "Ta", "substitution_energy_eV": {"r²SCAN": 1.19, "PBEsol": 1.48, "RPBE": 1.26}, "activation_over_the_host's_own_atom_eV": {"r²SCAN": 0.27, "PBEsol": 0.44, "RPBE": 0.27}, "barrier_of_the_host's_own_atom_eV": {"r²SCAN": 1.48, "PBEsol": 1.48, "RPBE": 1.42}, "vacancy's_formation_energy_with_no_guest_eV": {"r²SCAN": 2.58, "PBEsol": 2.63, "RPBE": 2.32}, "in_r²SCAN": {"with_no_vacancy": {"distance_from_the_site_Å": 0.1, "neighbours": {"C": {"count": 5, "shortest_Å": 2.22, "mean_Å": 2.32}, "Ta": {"count": 10, "shortest_Å": 2.78, "mean_Å": 3.13}}, "charge_e": 1.67, "volume_Å³": 5.0, "moment_μB": 0.0}, "at_the_start": {"neighbours": {"C": {"count": 5, "shortest_Å": 2.19, "mean_Å": 2.35}, "Ta": {"count": 9, "shortest_Å": 2.91, "mean_Å": 3.15}}, "charge_e": 1.68, "volume_Å³": 5.2, "moment_μB": 0.0, "atoms_near": "C -1.07 1.90 0.14; C 0.35 -0.75 2.19; C -0.83 -2.18 -0.43; C 1.00 0.54 -2.13; C 1.94 1.10 0.95; Ta -1.04 -2.15 1.66; Ta 0.46 2.43 1.59; Ta 2.46 -0.89 1.46; Ta -0.31 -1.75 -2.45; C -1.97 -0.29 -2.41; C 0.52 1.85 -2.48; Ta 2.23 2.00 -0.99; Ta -2.64 1.43 -1.22; C -2.75 -0.99 1.47; Ta 1.24 -3.03 -0.18; Ta -2.91 -1.37 -0.65; Ta 2.73 -0.71 -2.07"}, "at_the_top": {"neighbours": {"C": {"count": 5, "shortest_Å": 2.1, "mean_Å": 2.21}, "Ta": {"count": 8, "shortest_Å": 2.79, "mean_Å": 3.09}}, "charge_e": 1.66, "volume_Å³": 4.8, "moment_μB": 0.0, "atoms_near": "C 1.60 -1.34 0.21; C -1.46 -1.47 -0.42; C 0.37 1.81 1.19; C 0.06 0.06 2.28; C 0.26 1.52 -1.76; Ta 0.20 -2.76 -0.34; Ta 1.85 2.07 -0.42; Ta -1.08 2.61 -0.38; Ta -2.91 0.01 -0.25; Ta -1.62 1.27 2.23; Ta 1.96 -1.48 2.25; Ta -1.34 1.02 -3.04; Ta -1.64 -1.80 -2.54; C 3.32 0.74 -0.93"}, "moving_most_across_the_top": "C, 2.2 Å from the guest", "at_the_end": {"neighbours": {"C": {"count": 5, "shortest_Å": 2.07, "mean_Å": 2.24}, "Ta": {"count": 6, "shortest_Å": 2.81, "mean_Å": 2.91}}, "charge_e": 1.65, "volume_Å³": 4.7, "moment_μB": 0.0}, "jump_Å": 2.48, "neighbours_left_behind": 10, "other_atoms_that_moved_over_1_Å": [], "band": [[0.0, 0.0], [0.3, 0.22], [0.9, 0.54], [1.5, 0.43], [1.9, 0.28], [2.2, 0.29], [2.2, 0.52], [2.3, 1.33], [2.5, 1.08]], "moved_with_spin": false, "rise_in_the_cell's_pressure_from_start_to_top_GPa": 1.06, "estimated_change_at_a_relaxed_volume_eV": {"barrier": 0.05}}}, {"hop": 3, "cell": 2, "between_sites_of": "Ta", "doubts": ["Some of these results are doubtful; see the notes after them."], "substitution_energy_eV": {"r²SCAN": 1.81, "PBEsol": 1.98, "RPBE": 1.76}, "activation_over_the_host's_own_atom_eV": {"r²SCAN": -1.78, "PBEsol": -1.84, "RPBE": -1.77}, "barrier_of_the_host's_own_atom_eV": {"r²SCAN": 1.49, "PBEsol": 1.47, "RPBE": 1.4}, "vacancy's_formation_energy_with_no_guest_eV": {"PBEsol": 3.8, "RPBE": 3.34}, "in_r²SCAN": {"with_no_vacancy": {"distance_from_the_site_Å": 0.1, "neighbours": {"C": {"count": 5, "shortest_Å": 2.22, "mean_Å": 2.31}, "Ta": {"count": 9, "shortest_Å": 2.84}}, "charge_e": 1.67, "volume_Å³": 5.1, "moment_μB": 0.0}, "at_the_start": {"neighbours": {"C": {"count": 4, "shortest_Å": 2.15, "mean_Å": 2.31}, "Ta": {"count": 8, "shortest_Å": 3.03, "mean_Å": 3.26}}, "charge_e": 1.69, "volume_Å³": 5.8, "moment_μB": 0.0}, "at_the_top": {"neighbours": {"C": {"count": 3, "shortest_Å": 2.12, "mean_Å": 2.3}, "Ta": {"count": 7, "shortest_Å": 2.97, "mean_Å": 3.22}}, "charge_e": 1.68, "volume_Å³": 6.0, "moment_μB": 0.0, "atoms_near": "C 1.24 -1.67 0.43; C -0.80 1.29 -1.66; C -1.57 1.49 1.29; C -1.03 -1.99 -1.46; C -1.65 -1.42 1.67; C 1.28 1.30 2.31; Ta -2.27 -0.35 -1.88; Ta 0.74 2.64 -1.38; Ta -0.77 0.36 2.95; C 2.50 1.48 -1.27; Ta -3.17 0.12 0.79; Ta 0.64 -3.16 -0.74; Ta 0.33 -2.56 2.20; Ta -2.21 2.62 -0.52; C 1.76 0.22 3.01"}, "moving_most_across_the_top": "C, 3.8 Å from the guest", "at_the_end": {"neighbours": {"C": {"count": 5, "shortest_Å": 2.14, "mean_Å": 2.28}, "Ta": {"count": 7, "shortest_Å": 2.98, "mean_Å": 3.3}}, "charge_e": 1.68, "volume_Å³": 5.6, "moment_μB": 0.0}, "jump_Å": 2.32, "neighbours_left_behind": 9, "other_atoms_that_moved_over_1_Å": [], "band": [[0.0, 0.0], [0.1, 0.08], [0.2, 0.25], [0.2, 0.07], [0.4, -0.04], [0.9, -0.15], [1.1, -0.18], [1.3, -0.19], [1.6, -0.31], [2.0, -0.63], [2.3, -0.76]], "moved_with_spin": false, "rise_in_the_cell's_pressure_from_start_to_top_GPa": 0.16, "estimated_change_at_a_relaxed_volume_eV": {"barrier": 0.0}}, "notes_on_the_results": {"doubts": ["The motion across the top is chiefly that of other atoms, so the barrier of the hopping atom's own step may differ."]}}, {"hop": 4, "cell": 3, "between_sites_of": "Ta", "no_barrier": "The guest hardly rests at its start, as its path rises by under 0.05 eV, on the band or in the single points.", "no_binding": "The pair falls from its start with hardly any barrier, so that is no resting place.", "substitution_energy_eV": {"r²SCAN": 1.47, "PBEsol": 1.75, "RPBE": 1.46}, "barrier_of_the_host's_own_atom_eV": {"r²SCAN": 1.77, "PBEsol": 1.96, "RPBE": 1.72}, "vacancy's_formation_energy_with_no_guest_eV": {"r²SCAN": 3.44, "PBEsol": 4.07, "RPBE": 3.24}, "in_r²SCAN": {"with_no_vacancy": {"distance_from_the_site_Å": 0.1, "neighbours": {"C": {"count": 4, "shortest_Å": 2.3, "mean_Å": 2.38}, "Ta": {"count": 13, "shortest_Å": 3.08, "mean_Å": 3.31}}, "charge_e": 1.67, "volume_Å³": 5.6, "moment_μB": 0.0}, "at_the_start": {"neighbours": {"C": {"count": 3, "shortest_Å": 2.21, "mean_Å": 2.37}, "Ta": {"count": 8, "shortest_Å": 3.11, "mean_Å": 3.24}}, "charge_e": 1.65, "volume_Å³": 6.0, "moment_μB": 0.0}}}], "run_times": ["r²SCAN relaxations and elastic bands in our DFT code, for a hop into a vacancy, 4 runs (111 atoms): 25 to 54 s each on one H200.", "searches for lower electronic states, and single points in r²SCAN, PBEsol and RPBE, in our DFT code, 6 runs (111 to 112 atoms): 33 to 118 s each on one H200.", "a search for paths on the learned potential PET-MAD-S 1.6, 4 runs (111 atoms): 50 to 570 s each on 4 vCPUs (AMD EPYC).", "r²SCAN relaxations and elastic bands in our DFT code, for a hop into a vacancy, 4 runs (111 atoms): 28 to 42 s each on one H100.", "searches for lower electronic states, and single points in r²SCAN, PBEsol and RPBE, in our DFT code, 9 runs (111 to 112 atoms): 33 to 109 s each on one H100.", "r²SCAN relaxations in our DFT code, of a guest on the host's site, 4 runs (112 atoms): 127 to 145 s each on 8 vCPUs (AMD EPYC).", "r²SCAN relaxation of an element's crystal in our DFT code, 2 runs (1 to 2 atoms): 7 to 11 s each on 8 vCPUs (AMD EPYC).", "PBEsol relaxation of an element's crystal in our DFT code, 2 runs (1 to 2 atoms): 6 to 8 s each on 8 vCPUs (AMD EPYC).", "RPBE relaxation of an element's crystal in our DFT code, 2 runs (1 to 2 atoms): 7 to 9 s each on 8 vCPUs (AMD EPYC)."]}